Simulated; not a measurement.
{"property": "capture of carriers at a defect's level", "host": "hafnon, HfSiO₄", "formula": "HfSiO4", "space_group": "I4_1/amd", "defect": "Co on a site of Hf", "symbol": "Co_Hf", "level": "(-1/-2)", "series": ["Capture at the levels of Co_Hf in hafnon, HfSiO₄", "Capture at the (-1/-2) level of Co_Hf in hafnon, HfSiO₄, alone and with a neighbouring defect", "Capture at the (-1/-2) level of defects on a site of Hf in hafnon, HfSiO₄", "Capture at the (-1/-2) level of Co on a cation's site, in several hosts"], "method": "Every value is calculated by DFT, and not measured, in our plane-wave PAW DFT code. Each is under its method's name: the screened hybrid HSE06; DD-r²SCAN, which is r²SCAN with a share of 1/ε∞ = 0.269 of unscreened exact exchange; the middle-range hybrid HISS; or plain r²SCAN, whose gap is too narrow. The cell has 180 sites, on r²SCAN's lattice, with one mean-value k-point and smooth cutoffs centred on 510 eV (HSE06 and HISS) and 540 eV (DD-r²SCAN and r²SCAN). Each charge's start came from a search of many sites, shapes and spins in r²SCAN and HSE06. HSE06 relaxed those starts. To find two states that a downhill path joins, one charge's structure is then given the other charge and relaxed. Each method relaxed both states at those spins, and followed each along the line through the minima, with closed shells kept unpolarised. Lower electronic states were searched for at both minima's structures, and not at the other points. The points take a looser SCF tolerance than the default, which moved a test's energy by under 0.2 meV. Where the carrier leaves its orbital on the defect, the difference of the two curves is extended as a straight line. Levels have Kumagai and Oba's correction (Phys. Rev. B 89, 195205), and count from that method's own band edges. The ions beyond the cell are added, as a second vibration that a point charge displaces, to the relaxation energies, Huang–Rhys factors, light, barriers and cross-sections. Cross-sections follow Alkauskas, Yan and Van de Walle (Phys. Rev. B 90, 075202), on each method's anharmonic curves. All take HSE06's electron–phonon coupling with the bands within 26 meV of the edge, uncorrected for the cell's charge, and a point charge's Sommerfeld factor at HSE06's harmonic mean mass. That analysis is by our own code. There is no spin–orbit coupling, dispersion term, vibrational entropy or narrowing of the gap by vibrations.", "lab_check": {"result": "This kind missed most of the marks that were set before it was compared with measurements. Only its levels passed. The figures are HSE06's, mostly for Si, Ge and GaN, and no gate oxide or silicon nitride was checked.", "levels": "Passed in HSE06 and DD-r²SCAN, and missed in the other two. 55 of 57 were found, and missed by 0.13 eV on average (10% of the gap), and by up to 0.67. DD-r²SCAN's missed by 0.13, HISS's by 0.18 and r²SCAN's by 0.28. Differences within a host missed by 0.14 eV, which is 90% of their mean size, though those over 0.2 eV had the right sign in 93% of pairs. The only three in oxides (Ga₂O₃ and ZnO) were all about 0.4 eV too shallow (34 to 71% of their depth). HSE06's gaps of GaN and AlN are 8% too narrow, and the other hybrids' 5 to 16% too wide. Oxides' gaps may be further off.", "relaxation_energies": "Missed. 20 were too large by 0.17 eV on average (53% of the measured mean), as an offset and not a factor, and the other hybrids' were larger still. In GaN about 0.07 eV of that comes from how the measured ones are defined. Changes within a host were good to 28%, and those over 0.1 eV had the right sign in 96% of pairs. Ten phonon energies were 37% too low, largely as they leave out the ions beyond the cell.", "light": "Missed. All 16 energies were too low, by 0.45 eV on average (17%; DD-r²SCAN's missed by 12% and HISS's by 11%) and by up to 1.3 in ZnO, though changes over 0.2 eV within a host all had the right sign. Ten widths in GaN were within 11% on average, but their order was unreliable.", "cross_sections": "Missed badly. 30 of 44 got a value. The 16 that release under three times their relaxation energy were off by a median factor of 10, and by up to 10⁵. The other 14 were off by a median factor of about 6,000, and by up to 10¹⁰ or more, nearly all too low, as were all 7 at attractive centres.", "barriers": "Missed. The cross-sections' own had a value for only 11, which missed by 0.02 eV on average, or as much as their size. Of the 16 classical barriers on the curves, 8 were under 0.1 eV, and the rest were 0.12 to 2.3 eV. So a high barrier or a small cross-section here doesn't show that the real capture is slow."}, "known_error": "A random sample, of 69 levels of 25 defects, was repeated in HSE06 in a cell about twice as large, at one k-point. In gaps over 2 eV the levels moved by 0.3% of the gap on average, the relaxation energies by 1.5% of their mean and the barriers by 5% of theirs. In narrower gaps those were 1.3%, 7% and 27%, the last mostly in a few cases. Cross-sections typically moved under twofold, but at worst by over 10⁵ (in Ge). By the later, fuller set of those repeats, about one in nine distances between the minima, and one in seven Huang–Rhys factors, moved by 10% or more. Searching 26 crossings in all coordinates changed their barriers by about 20% of their mean, and lowered 5 by over 0.1 eV. In a small cell, VASP's HSE06 repeated 172 sums of the two relaxation energies to 0.3% of their mean in the wider gaps, and to 0.5% in the narrower. In one more it ended in another electronic state, and was 55% higher. A barrier that rests on an extended curve is rough. Searching 47 defects again, with three times the random moves, found a state that was over 0.1 eV lower at 5 of their 154 stable charges (3%), all in oxides.", "definitions": "Q is the mass-weighted distance along the straight line from the higher charge's minimum (x = 0) to the lower's (x = 1). A charge's relaxation energy is its energy at the other's structure above its own minimum. Its phonon energy is from the cell's curvature along Q about that minimum, and its Huang–Rhys factor counts the phonons in its relaxation. A barrier on the curves is the least classical energy at which the two states meet, with the carrier at its band's edge. Tunnelling or a crossing off the line can make a real activation energy far lower, and a repulsive centre's field adds to it. Marcus's is (released − λ)²/4λ, for the mean relaxation energy λ, where the two are within twofold. A capture is inverted if it releases more than the final charge's relaxation energy. Light's energies are vertical ones, between the level and that band's edge. They're given where they lie in the gap and both charges keep the carrier on the defect, and don't show that it glows. A width is at half height, for a Gaussian. It takes one vibration along the line for all those in the cell, and so is narrower than they would give wherever soft and stiff ones both take part. A cross-section is for direct capture by many phonons alone, into one final structure, and is the coefficient over √(3kT/m), with the density-of-states mass. It leaves out capture through excited or hydrogen-like states, other vibrations, Auger capture and light, so a real one can be far larger. The carrier is taken to be in its band, though many oxides trap holes by themselves. A host's atom between the sites, with an empty site beside it, has sometimes just swung aside by about 1 Å, with its bonds whole. A small v is a vacancy.", "notes_with_values_in_HSE06_unless_they_name_another_method": ["Some of these results are doubtful; see the notes after them."], "band_gap_eV": {"HSE06": 7.24, "DD-r²SCAN": 8.59, "HISS": 8.21, "r²SCAN": 5.99}, "level_above_valence_band_eV": {"HSE06": 2.52, "DD-r²SCAN": 3.08, "HISS": 2.77, "r²SCAN": 2.14}, "distance_between_the_minima_u½Å": {"HSE06": 2.21, "DD-r²SCAN": 2.29, "HISS": 2.33, "r²SCAN": 2.03}, "longest_move_of_an_atom_Å": {"HSE06": 0.17, "DD-r²SCAN": 0.17, "HISS": 0.18, "r²SCAN": 0.15}, "part_of_each_relaxation_energy_from_ions_beyond_the_cell_eV": 0.31, "states": [{"charge": -1, "net_spin_μB": 4, "structure_in_HSE06": "One Co lies on an 8-fold site of Hf, with 8 O at 2.03 to 2.63 Å.", "relaxation_energy_eV": {"HSE06": 0.97, "DD-r²SCAN": 1.05, "HISS": 1.09, "r²SCAN": 0.82}, "phonon_energy_meV": {"HSE06": 37, "DD-r²SCAN": 38, "HISS": 38, "r²SCAN": 35}, "Huang_Rhys_factor": {"HSE06": 21.0, "DD-r²SCAN": 23.0, "HISS": 24.0, "r²SCAN": 18.0}}, {"charge": -2, "net_spin_μB": 3, "structure_in_HSE06": "One Co lies on an 8-fold site of Hf, with 8 O at 2.05 to 2.65 Å.", "relaxation_energy_eV": {"HSE06": 0.99, "DD-r²SCAN": 1.07, "HISS": 1.1, "r²SCAN": 0.87}, "phonon_energy_meV": {"HSE06": 33, "DD-r²SCAN": 33, "HISS": 33, "r²SCAN": 33}, "Huang_Rhys_factor": {"HSE06": 24.0, "DD-r²SCAN": 26.0, "HISS": 27.0, "r²SCAN": 20.0}}], "electron_capture": {"reaction": "Co_Hf(-1) + e⁻ → Co_Hf(-2)", "centre": "repulsive", "energy_released_eV": {"HSE06": 4.72, "DD-r²SCAN": 5.51, "HISS": 5.44, "r²SCAN": 3.86}, "barrier_rests_on_an_extended_curve_in": "HSE06, DD-r²SCAN, HISS and r²SCAN", "barrier_on_the_curves_eV": {"HSE06": "over 2.5", "DD-r²SCAN": "over 2.5", "HISS": "over 2.5", "r²SCAN": "over 2.5"}, "Marcus's_barrier_eV": {"HSE06": "over 2.5", "DD-r²SCAN": "over 2.5", "HISS": "over 2.5", "r²SCAN": "over 2.5"}, "emitted_light_eV": {"HSE06": 3.73, "DD-r²SCAN": 4.43, "HISS": 4.34, "r²SCAN": 2.99}, "its_width_at_0_K_eV": {"HSE06": 0.54, "DD-r²SCAN": 0.56, "HISS": 0.56, "r²SCAN": 0.52}, "absorbed_light_that_frees_the_carrier_eV": {"HSE06": 5.68, "DD-r²SCAN": 6.56, "HISS": 6.53, "r²SCAN": 4.68}, "doubts_on_the_cross_section": "In HSE06 the capture releases over three times its relaxation energy, where one vibration gives far too little, and other routes usually take over. A point charge overstates the repulsion of so heavy or weakly screened a carrier.", "direct_multiphonon_cross_section_at_300_K_cm²": {"HSE06": "under 1e-24", "DD-r²SCAN": "under 1e-24", "HISS": "under 1e-24", "r²SCAN": "under 1e-24"}, "in_HSE06": {"coupling_eV_per_u½Å": 0.012, "coupling_taken_at": "Co_Hf(-2)", "Sommerfeld_factor_at_300_K": 8.7e-05}}, "hole_capture": {"reaction": "Co_Hf(-2) + h⁺ → Co_Hf(-1)", "centre": "attractive", "energy_released_eV": {"HSE06": 2.52, "DD-r²SCAN": 3.08, "HISS": 2.77, "r²SCAN": 2.14}, "barrier_rests_on_an_extended_curve_in": "HSE06, DD-r²SCAN, HISS and r²SCAN", "Marcus's_barrier_eV": {"HSE06": 0.61, "DD-r²SCAN": 0.96, "HISS": 0.65, "r²SCAN": 0.5}, "emitted_light_eV": {"HSE06": 1.56, "DD-r²SCAN": 2.03, "HISS": 1.68, "r²SCAN": 1.32}, "its_width_at_0_K_eV": {"HSE06": 0.52, "DD-r²SCAN": 0.53, "HISS": 0.54, "r²SCAN": 0.49}, "absorbed_light_that_frees_the_carrier_eV": {"HSE06": 3.52, "DD-r²SCAN": 4.15, "HISS": 3.87, "r²SCAN": 3.0}, "doubts_on_the_cross_section": "With the coupling at Co_Hf(-2) instead, HSE06 gives 1.6e-20 cm². An attractive centre often captures much faster through its hydrogen-like states.", "direct_multiphonon_cross_section_at_300_K_cm²": {"HSE06": 2e-19, "DD-r²SCAN": 5.2e-22, "HISS": 1.6e-19, "r²SCAN": 3.7e-18}, "its_range_among_the_hybrids_in_decades": 2.6, "in_HSE06": {"coupling_eV_per_u½Å": 0.013, "coupling_taken_at": "Co_Hf(-1)", "Sommerfeld_factor_at_300_K": 42.0, "coefficient_at_300_K_cm³_per_s": 1.3e-12, "cross_section_cm²": {"150 K": 8.2e-20, "450 K": 8.3e-19}, "its_activation_energy_near_300_K_eV": 0.07}}, "agreement_between_methods": {"the_level_lies": {"in the gap's lower half": "HSE06, DD-r²SCAN, HISS and r²SCAN"}, "the_lower_barrier_on_the_curves_is": {"the hole's": "HSE06, DD-r²SCAN, HISS and r²SCAN"}, "the_electron's_capture_is": {"inverted": "HSE06, DD-r²SCAN, HISS and r²SCAN"}, "the_hole's_capture_is": {"inverted": "HSE06, DD-r²SCAN, HISS and r²SCAN"}, "range_of_λ_among_the_hybrids_as_percent_of_its_mean": 11}, "atoms_in_HSE06": {"orbital_that_takes_the_carrier": "By Löwdin's projections at x = 0.5 and one k-point, which can make like atoms differ, it has 86% on Co1 (mostly d), and 0% on the half of the atoms that is furthest from the defect.", "bonds_and_near_distances_that_change_most_Å_from_-1_to_-2": ["O8–Co1 2.632 → 2.388", "O5–Co1 2.114 → 2.324", "O6–Co1 2.114 → 2.323", "O1–Co1 2.033 → 2.192", "Hf1–O1 2.232 → 2.162", "Hf2–O2 2.232 → 2.163"], "columns": "atom | place at x = 0, in Å from the defect's middle | move to x = 1, in Å | moments at x = 0 and 1, in μB | Bader charges likewise", "nearest_atoms": ["Co1 | 0.00 0.00 0.00 | 0.09 0.00 -0.14 | 3.26 2.77 | 1.91 1.52", "O1 | -2.03 0.00 0.15 | -0.06 0.00 -0.02 | 0.09 0.02 | -1.50 -1.54", "O2 | 2.03 0.00 0.15 | 0.09 0.00 0.00 | 0.09 0.03 | -1.50 -1.53", "O3 | 0.00 1.99 -0.60 | -0.02 0.10 -0.02 | 0.10 0.03 | -1.50 -1.54", "O4 | 0.00 -1.99 -0.60 | -0.02 -0.10 -0.02 | 0.10 0.03 | -1.50 -1.54", "O5 | 0.00 -1.22 1.73 | 0.01 -0.06 0.07 | 0.11 0.02 | -1.49 -1.54", "O6 | 0.00 1.22 1.73 | 0.01 0.06 0.07 | 0.11 0.02 | -1.49 -1.54", "O7 | -1.28 0.00 -2.30 | -0.06 0.00 -0.08 | 0.01 0.00 | -1.54 -1.54", "O8 | 1.28 0.00 -2.30 | -0.04 0.00 0.06 | 0.01 0.02 | -1.54 -1.54", "Hf1 | -3.22 0.00 -1.74 | 0.00 0.00 0.02 | 0.00 0.00 | 2.84 2.84", "Hf2 | 3.22 0.00 -1.74 | -0.01 0.00 0.02 | 0.00 0.00 | 2.84 2.84"]}, "curves_in_HSE06": {"columns": "x | Q in u½Å | the cell's energy in eV above its own minimum, of Co_Hf(-1) | of Co_Hf(-2). Brackets mark a point that the curve leaves out, as one charge's electrons are changing their state there or before it, and a dash one that wasn't obtained.", "points": ["-1.58 | -3.48 | 2.629 | –", "-1.20 | -2.66 | 1.427 | –", "-0.82 | -1.82 | 0.627 | –", "-0.43 | -0.96 | 0.162 | (1.421)", "0.00 | 0.00 | 0.000 | 0.685", "0.25 | 0.55 | 0.047 | 0.376", "0.50 | 1.10 | 0.180 | 0.164", "0.75 | 1.66 | 0.388 | 0.040", "1.00 | 2.21 | 0.661 | 0.000", "1.46 | 3.23 | 1.317 | 0.134", "1.98 | 4.39 | (2.219) | 0.598", "2.51 | 5.54 | – | 1.411", "3.03 | 6.70 | – | 2.628"]}, "host_crystal": {"primitive_cell_Å": ["3.2906 3.2906 2.9854", "-3.2906 -3.2906 2.9854", "3.2906 -3.2906 -2.9854"], "supercell_matrix": [[3, 1, 1], [-1, 0, 2], [-2, -3, -2]], "nearest_image_Å": 13.7, "means_over_directions_in_r²SCAN": {"optical_permittivity": 3.72, "static_permittivity": 11.6, "mean_longitudinal_optical_phonon_meV": 95}, "masses_of_one_band_and_valley_in_HSE06": {"electron": {"density_of_states": 6.1, "harmonic_mean": 2.6}, "hole": {"density_of_states": 3.6, "harmonic_mean": 2.3}}}, "notes_on_the_results": {"notes_with_values_in_HSE06_unless_they_name_another_method": ["In HSE06, DD-r²SCAN, HISS and r²SCAN a second electron changes its orbital between the two states, so a real capture probably passes through an excited state."]}, "run_times": ["HSE06 relaxation and search for lower electronic states in our DFT code, 3 runs (180 atoms): 48 to 62 s each on one H100.", "HSE06 in our DFT code: both charges' relaxations, the points of both curves, and the searches for lower electronic states (180 atoms): 468 s on one H100.", "HSE06 relaxation of the perfect supercell, and band edges in the primitive cell, in our DFT code (180 atoms): 23 s on one H200.", "HSE06 electron–phonon couplings with the band edges in our DFT code (180 atoms): 403 s on one H100.", "DD-r²SCAN in our DFT code: both charges' relaxations, the points of both curves, and the searches for lower electronic states (180 atoms): 650 s on one H100.", "DD-r²SCAN relaxation of the perfect supercell, and band edges in the primitive cell, in our DFT code (180 atoms): 21 s on one H200.", "HISS in our DFT code: both charges' relaxations, the points of both curves, and the searches for lower electronic states (180 atoms): 524 s on one H100.", "HISS relaxation of the perfect supercell, and band edges in the primitive cell, in our DFT code (180 atoms): 57 s on one H200.", "r²SCAN in our DFT code: both charges' relaxations, the points of both curves, and the searches for lower electronic states (180 atoms): 1,941 s on 32 vCPUs (Intel Xeon).", "r²SCAN relaxation of the perfect supercell, and band edges in the primitive cell, in our DFT code (180 atoms): 29 s on 32 vCPUs (AMD EPYC)."]}